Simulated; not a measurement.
{"material": "amorphous SiO₂/largely crystalline HfO₂ with an oxide layer of 75% Be and 25% Ce", "family": "dipole layers between amorphous silica and largely crystalline hafnia", "design": {"dopant": "Be", "codopant": "Ce", "share": 25}, "added_cations_1e14_per_cm2": {"Be": 5.44, "Ce": 1.81}, "method": "Learned potentials made this structure. NEP89 quenched the two films, and PET-MAD relaxed them, and then, with every mass set to 25 u, melted the middle of the stack at 5000 K, held it at 3200 K for 4.5 ps, cooled it to 1400 K in 9 ps and then to 100 K, and relaxed it. r²SCAN at 500 eV (PAW, Γ point, dipole correction) then relaxed it for up to 12 steps, towards 0.12 eV/Å. Atoms tagged 0 stayed where the potentials put them, and those tagged 2 moved as one body. The undoped stacks' and crystalline oxides' values were calculated beforehand in the DFT code, with the same PAW files. A threshold shift is the vacuum step of a blank, which is the same stack with a layer of HfO₂, less this stack's.", "check_against_measurements": "This method missed its check: for six elements, differences between mean shifts were 0.32 V off, where 0.25 was allowed and predicting no change gives 0.44. That supports a large change's direction, and not its size. The other quantities are unchecked. No measured shift was compared for Be. No measured shift was compared for Ce.", "limits": "There is no silicon channel, gate metal or fixed charge, and the layer was put at the interface by hand. The potentials have no explicit long-range electrostatics. PET-MAD's energies favour large dipoles more than r²SCAN's do, so it probably exaggerates differences between layers. The slab's free faces can set its gap. The melt's height is fixed by an assumed volume for each oxide, which the added thickness mostly repeats.", "note": "This is one small glass. Its step scatters from glass to glass by 0.6 to 1.2 V, depending on the layer, so only the mean of many is a prediction. A state's shares are as the DFT code divides it among the atoms, and another division would give other shares.", "zero_of_the_shifts": "The blank only adds HfO₂ to HfO₂, which should shift nothing, yet its vacuum step lies 0.26 ± 0.05 V from that of the stack with no layer, for an unknown cause. So the zero of these shifts is unsure by about that much, and those from the blank were mostly more negative than the measured ones. This layer's mean shift is negative from the blank and positive from the stack with no layer, so the calculation doesn't show which way it moves a threshold.", "threshold_shift_of_all_cells_V": {"mean": -0.1, "standard_error": 0.067, "cells": 124, "mean_from_the_stack_with_no_layer": 0.153}, "r2SCAN": {"vacuum_step_hafnia_less_silica_eV": -1.089, "slab_gap_eV": 1.592, "highest_filled_state_shares": {"O": 0.96, "Si": 0.0, "Hf": 0.04, "Be": 0.0, "Ce": 0.0}, "lowest_empty_state_shares": {"O": 0.04, "Si": 0.0, "Hf": 0.0, "Be": 0.0, "Ce": 0.96}, "threshold_shift_V": -0.28, "largest_force_left_eV_per_angstrom": 0.083, "dopants": {"Be": {"effective_coordination_number": 3.2, "oxygen_bond_angstrom": 1.584, "share_of_its_oxygens_on_Si": 0.28, "share_of_its_oxygens_on_Hf": 0.67}, "Ce": {"effective_coordination_number": 3.66, "oxygen_bond_angstrom": 2.138, "share_of_its_oxygens_on_Si": 0.38, "share_of_its_oxygens_on_Hf": 0.38}}, "Si_O_Si_bridges": 43, "oxygens_on_one_Si": 10, "O_O_bonds": 0}, "structure_from_the_learned_potentials": {"cell_angstrom": [10.5, 10.5, 28.0], "elements": "O O Si O O O O Si Si O O Si O O O Si O O Si Si Si O O Si O O O Si O O Si Si O O O O O Si Si O O O Si Si O O Si O O Si O O O O O O O O O Si O Si Si O O O O Si Si O O Si Hf O O O Hf Hf O O O Hf O Hf O Hf Hf O O Hf Hf O O O O Hf O O O O Hf Hf O Hf Hf O O O O O O O O O Hf Hf Hf Hf O O O O O Hf O O Hf O O O O Hf O O O Hf Hf O O O Hf O O O O O Be Be O O Ce Be Be O O O O Be O Be Ce O", "tags": "100010111010110001101101111100110011101101010001000101011110010100001000112212121111212222222122211212122112112211121222122111111112122211221221111111111111111111", "positions_angstrom": [[9.765, 3.059, 9.894], [0.514, 7.755, 8.008], [7.578, 5.099, 6.047], [5.448, 2.96, 7.401], [10.164, 0.785, 11.237], [6.96, 9.418, 5.83], [0.772, 8.922, 10.838], [7.719, 4.271, 12.631], [2.565, 0.608, 9.372], [1.35, 4.02, 5.462], [0.824, 10.209, 13.342], [0.034, 3.964, 6.447], [1.288, 1.57, 9.305], [4.419, 10.015, 12.81], [3.249, 5.728, 5.693], [6.077, 6.374, 8.3], [7.47, 6.648, 5.473], [10.052, 5.692, 9.866], [10.262, 1.531, 9.826], [3.808, 7.034, 6.457], [5.216, 3.032, 10.997], [7.346, 5.882, 12.587], [5.039, 7.69, 5.628], [7.536, 9.474, 12.086], [1.202, 4.121, 11.47], [7.515, 10.218, 10.636], [5.78, 1.616, 10.457], [6.253, 6.586, 11.528], [6.71, 7.757, 7.734], [0.316, 5.029, 7.638], [6.238, 0.237, 9.766], [4.322, 5.462, 13.558], [4.504, 6.445, 7.831], [2.979, 3.756, 7.534], [3.902, 3.062, 11.906], [2.843, 0.256, 10.912], [9.264, 4.376, 12.054], [4.164, 3.02, 8.358], [10.266, 4.328, 10.75], [9.125, 9.187, 12.418], [4.05, 3.232, 5.21], [1.842, 6.603, 9.678], [5.555, 2.891, 5.794], [0.045, 9.872, 11.939], [9.461, 0.794, 8.641], [3.743, 1.508, 8.766], [9.966, 0.881, 7.111], [5.047, 9.67, 10.105], [0.534, 10.145, 6.799], [2.902, 4.169, 5.942], [2.411, 9.718, 8.538], [6.305, 6.33, 9.924], [6.595, 4.036, 5.282], [3.118, 3.984, 16.9], [0.008, 2.388, 6.834], [6.394, 8.753, 15.558], [6.628, 8.11, 11.904], [3.262, 8.172, 11.262], [1.138, 6.92, 12.302], [0.559, 6.25, 8.649], [9.084, 4.483, 5.881], [3.954, 9.643, 11.336], [1.488, 8.949, 7.452], [4.71, 3.838, 9.647], [8.576, 0.774, 6.301], [6.12, 1.372, 5.619], [6.996, 5.216, 7.582], [7.029, 0.372, 6.556], [1.771, 7.612, 10.982], [2.605, 8.134, 6.566], [6.599, 0.377, 8.18], [6.583, 7.89, 6.109], [8.021, 2.188, 15.487], [2.796, 8.775, 19.105], [6.461, 5.485, 22.782], [1.542, 0.237, 20.976], [4.496, 2.869, 15.64], [2.653, 8.984, 21.258], [8.177, 2.035, 19.241], [9.318, 3.736, 20.778], [8.172, 0.472, 17.062], [1.769, 5.653, 17.255], [8.683, 3.458, 16.829], [9.436, 3.648, 18.607], [4.018, 1.987, 22.746], [3.879, 0.012, 18.46], [0.066, 0.234, 22.363], [4.072, 0.238, 20.782], [9.267, 1.987, 22.738], [2.656, 1.987, 21.267], [7.902, 5.484, 21.254], [9.265, 5.49, 22.734], [6.462, 8.98, 22.783], [5.448, 5.489, 18.794], [1.209, 1.985, 22.79], [5.317, 0.231, 22.367], [4.069, 3.734, 20.783], [5.503, 3.065, 17.328], [6.087, 1.668, 14.987], [6.788, 3.732, 20.975], [4.287, 7.145, 18.734], [5.316, 7.232, 22.36], [5.392, 8.784, 18.628], [5.316, 3.733, 22.368], [7.904, 1.984, 21.26], [8.126, 5.548, 19.055], [3.369, 1.906, 19.034], [1.539, 3.735, 20.977], [0.786, 7.552, 17.19], [5.224, 0.148, 17.004], [9.316, 7.234, 20.771], [6.789, 0.233, 20.973], [0.117, 5.398, 18.412], [2.228, 10.212, 17.231], [2.097, 10.207, 15.215], [0.064, 3.735, 22.366], [5.323, 10.297, 14.571], [2.652, 5.487, 21.26], [1.208, 5.487, 22.784], [9.32, 0.239, 20.775], [8.656, 7.96, 16.887], [4.067, 7.232, 20.776], [6.461, 1.981, 22.786], [4.19, 3.76, 18.615], [0.148, 2.052, 18.468], [6.844, 5.867, 16.672], [9.479, 0.499, 18.682], [0.119, 9.236, 18.804], [9.368, 1.196, 14.583], [2.864, 5.492, 19.098], [1.047, 5.031, 15.528], [0.064, 7.234, 22.358], [8.09, 9.0, 19.12], [1.535, 7.235, 20.966], [4.019, 8.983, 22.733], [7.902, 8.984, 21.252], [6.945, 9.421, 17.402], [0.141, 9.506, 15.569], [6.786, 7.234, 20.965], [1.21, 8.982, 22.783], [9.607, 7.412, 18.608], [9.268, 8.985, 22.728], [4.017, 5.487, 22.738], [2.786, 4.984, 13.272], [9.659, 6.995, 14.77], [4.67, 6.709, 14.517], [10.126, 8.062, 15.971], [2.664, 3.957, 12.044], [5.024, 4.21, 14.319], [3.57, 8.976, 15.118], [0.483, 5.533, 13.676], [6.864, 5.5, 18.171], [1.477, 8.965, 18.045], [6.957, 10.233, 13.362], [6.596, 3.611, 11.691], [7.918, 3.821, 14.152], [4.882, 5.919, 12.075], [3.92, 7.53, 15.536], [3.43, 6.952, 16.903], [10.065, 10.386, 14.428], [7.443, 6.775, 15.081], [3.413, 1.218, 15.031]]}, "structure_after_r2SCAN": {"cell_angstrom": [10.5, 10.5, 28.0], "elements": "O O Si O O O O Si Si O O Si O O O Si O O Si Si Si O O Si O O O Si O O Si Si O O O O O Si Si O O O Si Si O O Si O O Si O O O O O O O O O Si O Si Si O O O O Si Si O O Si Hf O O O Hf Hf O O O Hf O Hf O Hf Hf O O Hf Hf O O O O Hf O O O O Hf Hf O Hf Hf O O O O O O O O O Hf Hf Hf Hf O O O O O Hf O O Hf O O O O Hf O O O Hf Hf O O O Hf O O O O O Be Be O O Ce Be Be O O O O Be O Be Ce O", "tags": "100010111010110001101101111100110011101101010001000101011110010100001000112212121111212222222122211212122112112211121222122111111112122211221221111111111111111111", "positions_angstrom": [[9.735, 3.05, 9.824], [0.514, 7.755, 8.008], [7.578, 5.099, 6.047], [5.448, 2.96, 7.401], [10.149, 0.76, 11.207], [6.96, 9.418, 5.83], [0.755, 8.875, 10.756], [7.686, 4.193, 12.563], [2.564, 0.608, 9.363], [1.35, 4.02, 5.462], [0.818, 10.139, 13.247], [0.034, 3.964, 6.447], [1.29, 1.576, 9.309], [4.469, 9.961, 12.717], [3.249, 5.728, 5.693], [6.077, 6.374, 8.3], [7.47, 6.648, 5.473], [10.017, 5.708, 9.844], [10.263, 1.529, 9.812], [3.808, 7.034, 6.457], [5.176, 2.972, 10.971], [7.311, 5.803, 12.534], [5.039, 7.69, 5.628], [7.525, 9.418, 12.077], [1.168, 4.095, 11.385], [7.48, 10.17, 10.636], [5.736, 1.551, 10.453], [6.228, 6.544, 11.498], [6.71, 7.757, 7.734], [0.316, 5.029, 7.638], [6.22, 0.19, 9.749], [4.286, 5.391, 13.459], [4.504, 6.445, 7.831], [2.979, 3.756, 7.534], [3.842, 2.985, 11.848], [2.842, 0.229, 10.894], [9.225, 4.329, 11.974], [4.164, 3.02, 8.358], [10.231, 4.315, 10.675], [9.122, 9.12, 12.342], [4.05, 3.232, 5.21], [1.843, 6.555, 9.665], [5.555, 2.891, 5.794], [0.026, 9.821, 11.858], [9.461, 0.794, 8.641], [3.743, 1.508, 8.766], [9.966, 0.881, 7.111], [5.031, 9.609, 10.028], [0.534, 10.145, 6.799], [2.902, 4.169, 5.942], [2.411, 9.718, 8.538], [6.332, 6.31, 9.905], [6.595, 4.036, 5.282], [3.027, 3.838, 16.717], [0.008, 2.388, 6.834], [6.293, 8.584, 15.437], [6.614, 8.051, 11.919], [3.259, 8.134, 11.211], [1.158, 6.924, 12.295], [0.559, 6.25, 8.649], [9.084, 4.483, 5.881], [3.951, 9.599, 11.266], [1.488, 8.949, 7.452], [4.71, 3.828, 9.643], [8.576, 0.774, 6.301], [6.12, 1.372, 5.619], [6.996, 5.216, 7.582], [7.029, 0.372, 6.556], [1.768, 7.583, 10.953], [2.605, 8.134, 6.566], [6.599, 0.377, 8.18], [6.583, 7.89, 6.109], [7.978, 2.023, 15.361], [2.683, 8.581, 18.924], [6.353, 5.287, 22.599], [1.434, 0.039, 20.793], [4.435, 2.782, 15.475], [2.545, 8.786, 21.075], [8.089, 1.836, 19.051], [9.211, 3.538, 20.594], [8.081, 0.303, 16.864], [1.673, 5.494, 17.093], [8.565, 3.327, 16.681], [9.34, 3.468, 18.445], [3.911, 1.789, 22.563], [3.774, -0.16, 18.297], [-0.041, 0.036, 22.18], [3.964, 0.04, 20.599], [9.16, 1.789, 22.554], [2.548, 1.789, 21.084], [7.795, 5.286, 21.071], [9.158, 5.292, 22.55], [6.355, 8.782, 22.599], [5.337, 5.311, 18.643], [1.102, 1.787, 22.607], [5.21, 0.033, 22.184], [3.962, 3.536, 20.6], [5.409, 2.924, 17.186], [6.018, 1.584, 14.859], [6.681, 3.534, 20.792], [4.189, 6.968, 18.563], [5.208, 7.034, 22.177], [5.278, 8.611, 18.46], [5.209, 3.535, 22.185], [7.797, 1.786, 21.077], [8.016, 5.342, 18.88], [3.263, 1.723, 18.857], [1.432, 3.537, 20.794], [0.69, 7.387, 17.009], [5.147, -0.002, 16.855], [9.209, 7.036, 20.588], [6.681, 0.035, 20.79], [0.02, 5.229, 18.248], [2.12, 10.055, 17.094], [2.028, 10.123, 15.086], [-0.044, 3.537, 22.182], [5.277, 10.2, 14.508], [2.545, 5.289, 21.077], [1.101, 5.289, 22.601], [9.213, 0.041, 20.592], [8.566, 7.786, 16.714], [3.959, 7.034, 20.593], [6.354, 1.783, 22.603], [4.073, 3.588, 18.444], [0.054, 1.873, 18.258], [6.731, 5.735, 16.537], [9.398, 0.325, 18.5], [0.016, 9.049, 18.635], [9.428, 1.161, 14.474], [2.752, 5.322, 18.916], [0.904, 4.838, 15.396], [-0.044, 7.036, 22.174], [7.988, 8.81, 18.942], [1.428, 7.037, 20.782], [3.912, 8.785, 22.55], [7.795, 8.786, 21.069], [6.852, 9.257, 17.263], [0.041, 9.369, 15.432], [6.679, 7.036, 20.782], [1.103, 8.784, 22.599], [9.516, 7.221, 18.442], [9.16, 8.787, 22.545], [3.91, 5.289, 22.555], [2.746, 4.915, 13.203], [9.578, 6.855, 14.607], [4.62, 6.651, 14.392], [10.037, 7.928, 15.818], [2.621, 3.9, 11.98], [5.026, 4.157, 14.194], [3.484, 8.88, 14.977], [0.425, 5.433, 13.551], [6.745, 5.297, 18.015], [1.379, 8.794, 17.882], [7.001, 10.147, 13.392], [6.57, 3.542, 11.628], [7.891, 3.716, 14.063], [4.847, 5.858, 11.98], [3.847, 7.446, 15.408], [3.325, 6.805, 16.727], [10.027, 10.306, 14.325], [7.365, 6.649, 14.956], [3.342, 1.125, 14.926]]}, "run_times": ["melt and quench of 2 cells with the learned potential PET-MAD, 64 runs (162 atoms): 1,854 to 4,591 s each on 4 vCPUs (AMD EPYC, Intel Xeon).", "r²SCAN relaxation, 128 runs (162 atoms): 320 to 6,192 s each on 16 vCPUs (AMD EPYC, Intel Xeon).", "HSE06 single point, 4 runs (162 atoms): 455 to 1,738 s each on 16 vCPUs (AMD EPYC, Intel Xeon)."]}